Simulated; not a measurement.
{"formula": "PdO", "space_group": "P4_2/mmc", "property": "orbital make-up of the electronic states", "method": {"name": "r²SCAN, with Löwdin's projections of the states", "program": "our DFT code", "known_error": "In our tests on 61 crystals, our DFT code and VASP agreed within 0.05 eV on a centre and 1 point on a share nine times in ten, but another choice of orbitals often changes a share by 10 to 60% of itself, and typically moves a centre by 0.1 eV, or by 0.3 for an early metal's d and 0.7 for a metal's p."}, "notes": ["Our DFT code projects the states on free atoms' orbitals, made orthogonal by Löwdin's method, and our own script averages over energy, so counts and shares are approximate.", "A shell's centre is the mean energy of the middle 80% of its filled states, over all its element's atoms, and its marks are the means around their 10% and 90% points. Its count includes its share of the bonds, so a formally empty shell has one too.", "What a shell has below the lowest energy that is counted, as in the 2s bands of N, O and F, is left out, so its count can be short.", "Energies are from the Fermi level, and states are counted down to −12 eV. A shell may have gaps between its marks, so its centre is a mean and needn't be a level. Weight in a distant band can pull a mark far out, and the centre too.", "Densities of states are of both spins, and are converged to about 5%, except beside narrow peaks and in dips. Those at the Fermi level are averaged over about 0.1 eV, so beside a steep edge they take in its tail.", "The rest of the states lies in shells that aren't named, such as most elements' outer s, or in no orbital, as between the atoms. Most metals' empty p shells aren't projected on, so their neighbours' counts and shares take in part of that weight."], "caution": "The crystal's structure or ground state is in some doubt; see the notes after the results.", "values": {"filled_shells": {"Pd 4d": {"electrons_per_atom": 8.6, "centre_eV": -2.9, "lower_mark_eV": -6.7, "upper_mark_eV": -1.2}, "O 2p": {"electrons_per_atom": 4.9, "centre_eV": -5.6, "lower_mark_eV": -7.5, "upper_mark_eV": -1.7}}, "states_at_the_fermi_level_per_eV_per_atom": 0.19, "mean_states_per_eV_per_atom_in_ranges_from_the_fermi_level": {"−1.5 to 0 eV": 0.6, "−0.3 to 0 eV": 0.29, "0 to 0.3 eV": 0.14, "0 to 1.5 eV": 0.36}, "shares_at_the_fermi_level_percent": {"Pd 4d": 72, "O 2p": 19, "the rest": 9}, "states_at_the_fermi_level_per_eV_per_atom_of_its_element": {"Pd 4d": 0.27, "O 2p": 0.069}}, "structure": {"cell": {"a": 3.054, "c": 5.365}, "sites": [["Pd", "2c", 0, 0.5, 0], ["O", "2e", 0, 0, 0.25]], "relaxed_in": "r²SCAN", "starting_structure": "a measured one from the Crystallography Open Database"}, "ground_state": {"method": "r²SCAN", "program": "our DFT code", "energy_above_hull_meV_per_atom": 0, "magnetic_order": "none"}, "notes_on_the_results": {"notes": ["Within 1.5 eV of the Fermi level the density of states, per eV and atom and averaged over about 0.1 eV, is highest (1.42) at −1.40 eV. Within 1.5 eV of the Fermi level it is lowest (0.12) at +0.30 eV.", "The remaining notes are on the crystal's structure and ground state.", "The ground state's bands, in r²SCAN, touch or overlap only slightly, and that functional can close a real gap."]}, "run_times": {"this_property": ["Our DFT code, r²SCAN single point with density of states (4 atoms, 1,008 k-points, 5,292-point k-mesh for the density of states): 7 s on 4 vCPUs (AMD EPYC)."]}}